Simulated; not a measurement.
{"formula": "InSn(BF4)F2", "space_group": "C2", "property": "surface energy and band edges", "of": {"face": "(0 1 0)", "terminations": ["2 F, with B at 0.79 Å beneath it as cut", "In, with 2 F at 1.71 Å beneath it as cut"]}, "method": {"name": "r²SCAN+rVV10 on a slab", "program": "dft"}, "notes": ["The cut breaks no bond between nearest neighbours.", "The slab's two sides differ, so its energy and stress are their means, and any pair of numbers is in the order of the terminations.", "The slab is bare and stoichiometric. A learned potential (PET-OMat) chose its cut.", "The values leave out spin–orbit coupling.", "The remaining notes are on the crystal's structure and ground state.", "The gap of a halide in r²SCAN+rVV10 is typically 25 to 35% too narrow, by our tests."], "caution": "Some of these results are doubtful; see the notes after them.", "values": {"mean_surface_energy_J_per_m2": null, "ionisation_energy_eV": null, "electron_affinity_eV": null}, "structure": {"cell": {"a": 6.733, "b": 13.036, "c": 5.359, "beta": 132.34}, "sites": [["In", "2a", 0, 0, 0], ["Sn", "2b", 0, 0.7475, 0.5], ["B", "2b", 0, 0.2587, 0.5], ["F", "4c", -0.0763, 0.3192, 0.2341], ["F", "4c", 0.2184, 0.6313, 0.8378], ["F", "4c", 0.2159, 0.195, 0.6059]], "relaxed_in": "r²SCAN+rVV10", "starting_structure": "a calculated one from the Alexandria database", "slab": {"atoms": 27, "thickness_A": 19.6, "surface_cell": {"a": 5.04, "b": 5.36, "gamma": 80.6}}}, "ground_state": {"method": "r²SCAN+rVV10", "program": "dft", "energy_above_hull_meV_per_atom": 79, "magnetic_order": "none"}, "notes_on_the_results": {"notes": ["As cut, the slab has an electric field inside, from a polar cut or from charge that passes between its sides, and it wasn't relaxed. Another termination of this face needn't have one. Such a field tilts a slab's levels, and makes its energy depend on its thickness. So its figures are unreliable, and none is given as a value.", "The remaining notes are on the crystal's structure and ground state.", "The crystal's relaxation moved far from the starting structure."], "on_the_method": {"known_error": "None applies, since it gives no value."}}, "run_times": {"this_property": ["The learned potential PET-OMat, first guess at the structure, which DFT may not use (9 atoms): 10 s on 4 vCPUs (AMD EPYC).", "The learned potential PET-OMat, screening and relaxations of candidate slabs, 6 runs (at most 128 atoms): from 1.9 min (1 face) to 12 min (14 faces) on 16 vCPUs (AMD EPYC), summing to 26 min.", "r²SCAN+rVV10 single point, 19 runs: from 8 s (18 atoms, 32 k-points) to 11 min (108 atoms, 30 k-points, cell with vacuum) on 16 vCPUs, summing to 32 min.", "r²SCAN+rVV10 single point, 6 runs (9 atoms): from 10 s (64 k-points) to 15 s (72 k-points) on 4 vCPUs (Intel Xeon), summing to 72 s.", "r²SCAN+rVV10 relaxation in a fixed cell, 2 runs (8 k-points, cell with vacuum): 78 s (36 atoms, 12 steps) and 3.0 min (54 atoms, 11 steps) on 16 vCPUs (Intel Xeon).", "r²SCAN+rVV10 single point with band energies (54 atoms, 8 k-points, bands at 18 k-points, cell with vacuum): 98 s on 16 vCPUs (Intel Xeon).", "r²SCAN+rVV10 single point with band energies, 2 runs (9 atoms, bands at 1 k-point): 8 s (32 k-points) and 11 s (45 k-points) on 4 vCPUs (Intel Xeon).", "HSE06 single point with band energies (9 atoms, 32 k-points, bands at 2 k-points): 14 s on 16 vCPUs (Intel Xeon).", "Together these used 17 vCPU-hours.", "These runs were for 9 cuts of its faces together."]}}